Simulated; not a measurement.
{"solid": "Ru5Si3", "about": "A crystal that was tested as a rival to conductors in their atomic layer deposition. It may be unstable, or no solid at these temperatures. It was relaxed from a database's structure, with no shaking. No other forms were searched, so this needn't be the lowest or the usual one.", "method": "Plane-wave PAW DFT, with no Hubbard U or spin–orbit coupling. rev-vdW-DF2 made the structures, and the other functionals are single points on those. Each energy had a search for lower electronic states, and is extrapolated to no smearing. optB88-vdW is close kin to rev-vdW-DF2, so their agreement shows little, and RPBE has no dispersion, which leaves layered and molecular crystals strained or unbound. Every functional's thermal terms come from rev-vdW-DF2's harmonic phonons (by phonopy), at a fixed volume, with no electronic, magnetic or configurational entropy. Melting, sublimation and other changes of phase are ignored.", "lab_check": "Against 26 measured enthalpies of formation of silicides and aluminides, the mean absolute error was 0.032 eV an atom (5.9% of the mean size) in rev-vdW-DF2, 0.046 (8.6%) in r²SCAN+rVV10, 0.049 (9.1%) in optB88-vdW and 0.026 (4.8%) in RPBE. In rev-vdW-DF2, 226 differences between them of over 0.1 eV an atom (0.29 on average) were 15% off, and 100% had the right sign. So rev-vdW-DF2 met our pass mark (0.07 eV an atom and 15%, with differences under 50% off and 85% right in sign). Other solids weren't checked.", "formation_in_eV_an_atom": {"from": "solid Ru and solid Si", "static_energy": {"rev-vdW-DF2": -0.4, "r²SCAN+rVV10": -0.462, "optB88-vdW": -0.339, "RPBE": -0.425}, "agreement_on_that": "The methods agree on the sign, and range over 0.12 eV an atom, or 30% of their mean.", "enthalpy_at_298_K": {"rev-vdW-DF2": -0.402, "r²SCAN+rVV10": -0.464, "optB88-vdW": -0.341, "RPBE": -0.427}, "free_energy_at_200_°C": {"rev-vdW-DF2": -0.415, "r²SCAN+rVV10": -0.477, "optB88-vdW": -0.354, "RPBE": -0.44}, "free_energy_at_300_°C": {"rev-vdW-DF2": -0.418, "r²SCAN+rVV10": -0.48, "optB88-vdW": -0.357, "RPBE": -0.443}, "free_energy_at_400_°C": {"rev-vdW-DF2": -0.421, "r²SCAN+rVV10": -0.482, "optB88-vdW": -0.36, "RPBE": -0.446}}, "in_rev-vdW-DF2": {"space_group": "Pbam (55)", "volume_in_Å³_an_atom": 13.05, "shortest_distances_in_Å": {"Ru–Ru": 2.675, "Ru–Si": 2.378, "Si–Si": 3.041}, "structure": {"cell": {"a_Å": 5.269, "b_Å": 9.836, "c_Å": 4.027, "alpha": 90.0, "beta": 90.0, "gamma": 90.0}, "fractional_positions": "Si 0.0000 0.0000 0.0000; Si 0.5000 0.5000 0.0000; Si 0.3730 0.8612 0.5000; Si 0.6270 0.1388 0.5000; Si 0.8730 0.6388 0.5000; Si 0.1270 0.3612 0.5000; Ru 0.0000 0.5000 0.0000; Ru 0.5000 0.0000 0.0000; Ru 0.1578 0.7735 0.0000; Ru 0.8422 0.2265 0.0000; Ru 0.6578 0.7265 0.0000; Ru 0.3422 0.2735 0.0000; Ru 0.3339 0.6088 0.5000; Ru 0.6661 0.3912 0.5000; Ru 0.8339 0.8912 0.5000; Ru 0.1661 0.1088 0.5000"}, "phonons": {"atoms_in_the_supercell": 64, "highest_in_cm⁻¹_with_no_LO–TO_splitting": 412, "zero_point_energy_in_eV_an_atom": 0.041, "entropy_at_298_K_in_J/K_a_mole_of_formula_units": 219.5}}, "run_times": ["rev-vdW-DF2 relaxation of a crystal (16 atoms): 12 s on 16 vCPUs (AMD EPYC).", "rev-vdW-DF2 single point, with a search for lower electronic states (16 atoms): 29 s on 16 vCPUs (AMD EPYC).", "r²SCAN+rVV10 single point, with a search for lower electronic states (16 atoms): 34 s on 16 vCPUs (AMD EPYC).", "optB88-vdW single point, with a search for lower electronic states (16 atoms): 26 s on 16 vCPUs (AMD EPYC).", "RPBE single point, with a search for lower electronic states (16 atoms): 23 s on 16 vCPUs (AMD EPYC).", "rev-vdW-DF2 forces for phonopy's finite displacements, in the DFT code (64 atoms): 230 s on 16 vCPUs (AMD EPYC)."]}